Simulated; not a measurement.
{"step": "Ta((CH3)3CN)(N(CH3)2)(NH3)* → Ta((CH3)3CN)(NH3)* + N(CH3)2*", "face": "ε-TaN(10-11)", "about": "Part of a network of reactions for the thermal atomic layer deposition of TaN on itself. The slab was cut from the crystal at rev-vdW-DF2's lattice (a = 5.210, c = 2.913 Å), and is 9.2 Å thick, with its lowest 58% of atoms held and N outermost. In rev-vdW-DF2 it had the lowest surface energy of 12 endings with the film's own formula, of 4 low-index faces that aren't polar, each in its smallest cell. In rev-vdW-DF2's tests of this slab with Cl, CO and an adatom, a finer k-mesh than the energies' moved an energy of adsorption by up to 0.02 eV (0.7%), a wider cell (where the site was the same) by 0.006 eV (0.3%), and more held layers by 0.03 eV (1.1%), where the percentages are of those energies' mean size. Vibrations are taken on a rigid slab, so by the reduced mass the stretch of a bond to one of its N, other than H's, can be a quarter or more too low. The film is taken to be this form of the crystal, though it may grow in another, or be amorphous.", "method": "Plane-wave PAW DFT in our DFT code. rev-vdW-DF2 made the structures and vibrations, from starts that learned potentials proposed, and r²SCAN+rVV10, optB88-vdW and RPBE are single points on those structures. optB88-vdW is close kin to rev-vdW-DF2, so their agreement shows little, and RPBE has no dispersion, so it binds large fragments too weakly. A star marks what is adsorbed. Each fragment is alone in its cell on a clean face, where a film that grows is crowded and rough. Energies are electronic, with no zero-point energy unless they say so. The slab is Ta84N84, with its lowest 98 atoms held, in a cell of 1.96 nm² by 27.5 Å, with a dipole correction. Its k-mesh is 2×2 shifted for structures and 2×2 shifted for energies, which are extrapolated from a Gaussian smearing of 0.2 eV. Each energy had a search for lower electronic states. rev-vdW-DF2's also tested for a magnet, and the other methods have spin only where it found one. Wavenumbers are with the slab held still, so by the reduced mass the stretch of a bond to one of its atoms is too low, by up to about half where that atom is much the lighter. Reactants and products are each at their lowest found, and apart, from runs that aren't among those timed here. Atoms count as bonded within 1.22 times the sum of their covalent radii plus 0.1 Å, and hollows of different stacking aren't told apart.", "search": "The learned potential PET-MAD began 18 scans and 40 guesses with the bonds half made, and refined the lowest, which it also tried at 24 other places. Another learned potential climbed from 32 copies of the lowest tops. DFT tried 4 of the lowest paths, and a lower one may exist. Moves between sites and conformers are taken to be faster than the step. One calculator jumped between all these structures, which is the likely cause of any warning on its trajectory's energy.", "known_errors": ["Against 15 barriers of small molecules on Ru, Rh, Ir and NiAl, derived from measurements (three are those of functionals that match molecular beams, one of them RPBE), the mean absolute error was 0.41 eV (46% of the mean size) in rev-vdW-DF2, 0.50 (55%) in r²SCAN+rVV10, 0.35 (39%) in optB88-vdW and 0.16 (18%) in RPBE. On average rev-vdW-DF2 put the 7 from the gas 0.56 eV (77%) too low, the 5 splittings on the surface 0.29 eV (31%) too low and the 3 recombinations 0.28 eV (22%) too high. In rev-vdW-DF2, 29 differences between them of over 0.2 eV (0.87 on average) were 58% off, and 86% had the right sign. So rev-vdW-DF2 missed our pass mark (0.2 eV and 25%, with differences under 50% off and 85% right in sign). RPBE met it. Trends between faces are barely tested. No measured case had a halogen, a precursor or a large ligand, or was on Mo or a silicide.", "In all 26 whole reactions that were checked against tabulated enthalpies (of metal halides, carbonyls and RuO₄), all four methods put the way from the gaseous precursor to the film too far uphill, by a mean 1.6 to 1.9 eV a molecule (47% to 57% of the mean size). Their spread doesn't show this error, and how it's shared among the steps is unknown.", "A random 162 steps were searched again on PET-MAD alone, about three times as hard and from another seed. In rev-vdW-DF2 its top was over 0.1 eV lower (about 14% of a typical barrier) in 24, and that much higher in 11. Only 10 of the lower ones were converged saddles that lead to the products, and those were at most 0.5 eV lower.", "As a test of the program alone, VASP made r²SCAN+rVV10 single points on the same structures for 1099 steps of smaller fragments without spin. Its barriers differed from our DFT code's by a mean 0.004 eV (0.6% of their mean size), and by at most 0.03."], "outcome": "The top is a saddle that was converged on DFT's forces, with a negative curvature along its mode. DFT relaxations from its two sides gave the structures before and after it. Those could stop at 0.05 eV/Å, so either may be a shelf and no true minimum.", "top_above_the_reactants_eV": {"rev-vdW-DF2": 0.9, "r²SCAN+rVV10": 0.95, "optB88-vdW": 0.85, "RPBE": 0.68, "range": "0.27 eV, 32% of their mean size (0.10 eV without RPBE)"}, "reaction_energy_eV": {"rev-vdW-DF2": 0.22, "r²SCAN+rVV10": 0.26, "optB88-vdW": 0.26, "RPBE": 0.05, "range": "0.21 eV, 106% of their mean size (0.04 eV without RPBE)", "signs": "agree"}, "rates": {"about": "By transition-state theory, at kT/h over the highest in free energy of the top and the two sides, with no tunnelling, diffusion or count of equivalent paths. Where two fragments meet, a constant is per site, and is to be multiplied by both coverages. The adsorbate's atoms vibrate harmonically on a rigid slab, with imaginary modes and those under 50 cm⁻¹ raised to that, which understates the entropy of what is loosely bound.", "°C": [200, 300, 400], "forward": {"rev-vdW-DF2_zero_point_change_to_the_top_eV": -0.04, "rev-vdW-DF2_prefactor_over_the_top_at_300_°C_per_s": "2.7e+13", "log10_rate_constant_per_s": {"rev-vdW-DF2": [4.2, 5.9, 7.1], "r²SCAN+rVV10": [3.7, 5.4, 6.7], "optB88-vdW": [4.7, 6.3, 7.4], "RPBE": [6.5, 7.8, 8.7], "range": [2.8, 2.4, 2.0], "range_without_RPBE": [1.0, 0.9, 0.7]}}, "backward": {"rev-vdW-DF2_zero_point_change_to_the_top_eV": 0.0, "rev-vdW-DF2_prefactor_over_the_top_at_300_°C_per_s": "2.6e+12", "log10_rate_constant_per_s": {"rev-vdW-DF2": [5.1, 6.4, 7.3], "r²SCAN+rVV10": [5.0, 6.3, 7.2], "optB88-vdW": [6.1, 7.2, 8.0], "RPBE": [5.7, 6.8, 7.7], "range": [1.1, 0.9, 0.8], "range_without_RPBE": [1.1, 0.9, 0.8]}}}, "in_rev-vdW-DF2": {"apart": {"Ta((CH3)3CN)(N(CH3)2)(NH3)*": "Ta to 1 N and 4 Ta; N to 1 Ta (×2)", "Ta((CH3)3CN)(NH3)*": "Ta to 2 N and 4 Ta; H to 1 Ta; N to 1 Ta", "N(CH3)2*": "N to 1 Ta"}, "along_the_path": {"before": {"eV_against_the_top_on_the_structures_mesh": -0.91, "parting_Ta1–N20_Å": 2.17, "bonded": "Ta to 1 N and 4 Ta; N to 1 Ta (×2)"}, "top": {"eV_against_the_top_on_the_structures_mesh": 0.0, "parting_Ta1–N20_Å": 3.37, "bonded": "Ta to 1 N and 4 Ta; N to 1 Ta (×2)"}, "after": {"eV_against_the_top_on_the_structures_mesh": -0.27, "parting_Ta1–N20_Å": 4.02, "bonded": "Ta to 1 N and 4 Ta; N to 2 Ta (×2)"}}, "at_the_top": {"bonds_to_the_slab_Å": {"Ta1–N(s)": [2.15], "Ta1–Ta(s)": [2.72, 2.96, 3.17, 3.18], "N15–Ta(s)": [2.04], "N20–Ta(s)": [2.08]}, "own_bonds_Å": {"C2–C6": 1.54, "C6–C7": 1.53, "C6–C11": 1.54, "Ta1–N15": 1.99, "C6–N15": 1.49, "C16–N20": 1.46, "N20–C21": 1.46, "Ta1–N25": 2.29}, "bader_charge_e": -0.41, "bader_charges_e": {"Ta1": 1.09, "C2": -0.01, "C6": 0.35, "C7": 0.01, "C11": 0.03, "N15": -1.33, "C16": 0.32, "N20": -1.16, "C21": 0.33, "N25": -1.09}, "work_function_eV": {"clean": 4.27, "with_it": 3.19}, "d_band_centre_of_the_bonded_atoms_when_clean_eV": 0.9, "largest_move_of_a_slab_atom_Å": 0.21, "wavenumbers_cm-1": "67i 49 58 65 77 89 103 107 138 140 142 159 173 177 217 224 238 240 255 276 291 309 319 341 349 388 467 490 502 571 610 650 764 891 894 920 924 933 1007 1012 1020 1051 1103 1116 1156 1196 1200 1203 1209 1336 1341 1369 1374 1400 1403 1406 1414 1419 1422 1422 1437 1438 1445 1451 1562 1591 2789 2823 2842 2879 2922 2923 2929 2961 2986 2988 2990 3015 3015 3030 3039 3223 3312 3420", "structure_Å": "Ta1 0.00 0.00 1.24; C2 -2.07 -0.67 3.35; H3 -2.51 -0.74 4.36; H4 -2.33 -1.58 2.79; H5 -0.97 -0.65 3.51; C6 -2.57 0.59 2.62; C7 -4.09 0.49 2.44; H8 -4.48 1.41 1.97; H9 -4.56 0.38 3.43; H10 -4.35 -0.37 1.81; C11 -2.23 1.85 3.42; H12 -2.52 2.75 2.86; H13 -1.15 1.92 3.62; H14 -2.76 1.85 4.39; N15 -1.87 0.70 1.31; C16 2.68 -3.06 2.22; H17 2.93 -4.10 2.52; H18 3.54 -2.64 1.68; H19 2.54 -2.49 3.17; N20 1.46 -3.03 1.41; C21 0.35 -3.55 2.19; H22 -0.57 -3.58 1.60; H23 0.55 -4.58 2.54; H24 0.18 -2.92 3.09; N25 1.58 0.48 2.83; H26 1.30 1.04 3.64; H27 2.29 1.01 2.30; H28 2.07 -0.35 3.18; Ta(s) 0.57 0.81 -1.29; Ta(s) -1.85 -1.61 -0.78; Ta(s) -2.06 1.73 -0.44; Ta(s) 1.38 -2.03 -0.42; N(s) 1.87 -0.06 0.17"}}, "notes": ["Whatever has over nine atoms other than H is in a wider cell than the rest. Each energy is taken against its own cell's clean slab."], "run_times": ["a search for a fragment's poses with the learned potential PET-MAD (196 atoms): 1,677 s on 16 vCPUs (Intel Xeon).", "a search for a step's saddles with the learned potential PET-MAD (196 atoms): 2,003 s on 16 vCPUs (AMD EPYC).", "rev-vdW-DF2 search for a saddle and its ends in our DFT code, with the learned potential PET-MAD choosing the steps, 2 runs (196 atoms): 3,812 to 6,676 s each on 16 vCPUs (AMD EPYC, Intel Xeon).", "rev-vdW-DF2 relaxation of a slab in our DFT code (168 atoms): 202 s on 16 vCPUs (Intel Xeon).", "a run of our DFT code that needed more memory, 2 runs (168 to 196 atoms): 312 to 408 s each on 16 vCPUs (AMD EPYC).", "rev-vdW-DF2 single point on a slab in our DFT code, with a search for lower electronic states, 2 runs (168 to 196 atoms): 890 to 1,071 s each on 32 vCPUs (AMD EPYC, Intel Xeon).", "r²SCAN+rVV10 single point on a slab in our DFT code, with a search for lower electronic states, 2 runs (168 to 196 atoms): 482 to 1,000 s each on 16 vCPUs (AMD EPYC, Intel Xeon).", "optB88-vdW single point on a slab in our DFT code, with a search for lower electronic states, 2 runs (168 to 196 atoms): 294 to 496 s each on 16 vCPUs (AMD EPYC, Intel Xeon).", "RPBE single point on a slab in our DFT code, with a search for lower electronic states, 2 runs (168 to 196 atoms): 212 to 431 s each on 16 vCPUs (AMD EPYC, Intel Xeon).", "rev-vdW-DF2 single point on a slab in our DFT code, with a search for lower electronic states (168 atoms): 192 s on 16 vCPUs (AMD EPYC).", "searches for saddles and their ends with a learned potential, and not DFT (196 atoms): 52 s on one shared H100.", "rev-vdW-DF2 force constants of an adsorbate by finite differences in our DFT code, 5 runs (196 atoms): 2,811 to 4,541 s each on 16 vCPUs (AMD EPYC, Intel Xeon)."]}